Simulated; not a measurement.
{"formula": "V5ZnAl4", "space_group": "P4/mmm", "property": "magnetic ground state among collinear orders", "method": {"name": "r²SCAN", "program": "dft", "known_error": "On metals of V to Ni other than oxides and halides in our tests, it told rightly whether a magnet has a net moment or is an antiferromagnet in 82 of 96, made strong magnets' net moments 14% too large on average, and gave moments to 13 of 22 that have no magnetic order. Its competing phases and elements may have used any of our builds. Put on one zero, their energies agreed within 0.13 meV per atom in nine of ten, but about one magnetic run in fifty ended in another state."}, "notes": ["The moments are spins alone, and a site's is that within a sphere whose radius is about 0.4 of its atom's shortest bond.", "A label such as V1 counts that element's sites, in the structure's order.", "Plain r²SCAN's moments in the antiferromagnetic metals that we tested were about right where the measured ones are large, but 1 to 2 μB too high where those are about 2 μB or less. Plain r²SCAN also gives moments, small or large, to many metals that have no magnetic order.", "r²SCAN's large moments on V made several metals' volumes over 5% too large in our tests."], "caution": "Some of these results are doubtful; see the notes after them.", "structure": {"cell": {"a": 2.665, "c": 20.217}, "sites": [["V", "1a", 0, 0, 0], ["V", "2g", 0, 0, 0.2031], ["V", "2g", 0, 0, 0.4002], ["Zn", "1d", 0.5, 0.5, 0.5], ["Al", "2h", 0.5, 0.5, 0.1012], ["Al", "2h", 0.5, 0.5, 0.3013]], "relaxed_in": "r²SCAN", "starting_structure": "a calculated one from the Alexandria database"}, "values": {"magnetic_order": "antiferromagnetic", "kind_of_order_is_decided_in_this_method": true, "net_moment_μB_per_formula_unit": 0.0, "site_moments_μB": {"V1": [1.26, -1.26], "V2": [1.26, -1.26], "V3": [1.66, -1.66]}, "list_of_orders": [{"order": "the ground state's order (spins opposed in all of the V1–V1 pairs at 2.63 Å, all of the V2–V3 pairs at 4.02 Å and all of the V3–V3 pairs at 4.02 Å)", "energy_meV_per_magnetic_atom": -56}, {"order": "spins opposed in all of the V1–V1 pairs at 2.63 Å, none of the V2–V3 pairs at 4.02 Å and all of the V3–V3 pairs at 4.02 Å", "energy_meV_per_magnetic_atom": -40}, {"order": "spins opposed in all of the V1–V1 pairs at 2.63 Å, all of the V2–V3 pairs at 4.02 Å and none of the V3–V3 pairs at 4.02 Å (0.9 to 1.3 μB on V)", "energy_meV_per_magnetic_atom": -37}, {"order": "no moments", "energy_meV_per_magnetic_atom": 0}]}, "ground_state": {"method": "r²SCAN", "program": "dft", "energy_above_hull_meV_per_atom": 38}, "notes_on_the_results": {"notes": ["By their coarse meshes of k-points, the list's energies can be several meV off.", "Spins are opposed in all of the V1–V1 pairs at 2.67 Å and in all of the V2–V2 pairs at 2.67 Å.", "This is the lowest state found from 30 collinear starts. The list's distances and energies, per V, are from rougher runs with fewer k-points, on the structure relaxed from parallel spins. With the two compared states relaxed and with the full k-points, this state lies 72 meV per V below the state without moments. The list leaves out further states, from −15.6 up."]}}